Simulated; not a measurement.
{"formula": "NaMnF3", "space_group": "Pnma", "property": "magnetic ordering temperature, exchange couplings and magnons", "method": {"name": "r²SCAN+U (U = 1.7 eV on Mn) fit to collinear orders' energies, with a classical Monte Carlo", "program": "The DFT code and UppASD 6.0.2", "known_error": "On oxides and fluorides with a U it was mostly too low, and came within a quarter of the measured ordering temperature for 7 of 9 in our first test but only 1 of 11 in a second, where it gave 0.1 to 2 times the measured one, and it was far too high for a ferromagnetic iodide."}, "notes": ["The couplings are from the energies of collinear orders, with the relaxed crystal held. 15 runs were made, in cells of up to 40 atoms. The k-meshes have 16 to 36 points.", "The magnons are from linear spin-wave theory without anisotropy.", "The Curie–Weiss temperature is much rougher than an ordering temperature, and can have the wrong sign where couplings compete.", "A coupling's neighbours are the number of such pairs that an atom of its first site has, on average.", "With the same couplings, quantum spins S would have mean-field and Curie–Weiss temperatures (S + 1)/S times as large as these classical ones.", "With a U the couplings and magnons may still be too strong. Classical spins order too low, which can hide that in the temperature.", "The remaining notes are on the crystal's structure and ground state.", "In our tests on five chlorides and bromides, the gap in r²SCAN with a U was up to 1.5 eV too narrow. We have tested no fluoride, whose gap may be several eV too narrow.", "r²SCAN+U can choose the wrong magnetic order, or give one to a crystal that really has none."], "structure": {"cell": {"a": 5.756, "b": 7.968, "c": 5.506}, "sites": [["Na", "4c", 0.0616, 0.25, 0.5182], ["Mn", "4a", 0, 0, 0], ["F", "4c", 0.4428, 0.25, 0.3757], ["F", "8d", 0.1951, 0.5656, 0.3098]], "relaxed_in": "r²SCAN+U (U = 1.7 eV on Mn)", "starting_structure": "a measured one from the Crystallography Open Database"}, "values": {"neel_temperature_K": 62, "mean_field_temperature_K": 87, "curie_weiss_temperature_K": -87, "model_keeps_the_order": true, "magnon_bandwidth_meV": 9.0, "fastest_magnon_speed_km_per_s": 3.3, "mean_spins_with_what_they_induce_μB": {"Mn": 5.0}, "chief_couplings": [{"pair": "Mn–Mn", "distance_Å": 3.98, "neighbours": 6, "spins": "opposed", "J_meV": -3.73}, {"pair": "Mn–Mn", "distance_Å": 5.63, "neighbours": 4, "spins": "parallel", "J_meV": 0.01}, {"pair": "Mn–Mn", "distance_Å": 5.76, "neighbours": 2, "spins": "parallel", "J_meV": -0.04}]}, "measured": ["The measured magnetic order is antiferromagnetic, in a G-type pattern, at low temperature (quoted by Kc et al., arXiv:1611.00845, 2016).", "The measured Néel temperature is 66 K (quoted by Dubrovin et al., arXiv:2110.13026, 2021).", "A real order can be non-collinear, or repeat over a longer distance than any of the few arrangements that are calculated.", "Measured: Curie-Weiss temperature -117 K (distorted perovskite, from high-temperature susceptibility).", "Measured: Néel temperature 66.2 K."], "ground_state": {"method": "r²SCAN+U", "program": "dft", "energy_above_hull_meV_per_atom": 0, "magnetic_order": "antiferromagnetic"}, "notes_on_the_results": {"notes": ["They are fitted to E = −Σ J e·e over pairs of unit vectors, so a positive J favours parallel spins. There are 7 couplings, out to 6.8 Å, which take in those of longer bonds. Of the couplings, 3 are too small to tell from none, and taken as none. The fit misses the energies by 0.02 meV per spin, where those energies span 22 meV per spin.", "All of one atom's couplings add up to: Mn +22.4 meV. In such a sum each counts as positive where it favours this order. In the model, parallel spins lie 22 meV per spin above this order, with the structure held.", "In the model this order is stable against every small turn, so no spiral, canting or other order lies lower."]}, "run_times": {"this_property": ["r²SCAN+U single point, 12 runs (spin-polarised): from 15 s (20 atoms, 36 k-points) to 65 s (40 atoms, 16 k-points) on 4 vCPUs (AMD EPYC), summing to 7.6 min.", "r²SCAN+U single point, 3 runs (40 atoms, 3×3×3 k-mesh, spin-polarised): 9 to 18 s each on 16 vCPUs (AMD EPYC), summing to 44 s.", "UppASD, classical Heisenberg Monte Carlo temperature scan with the model's ground state and spin waves (4 spins and 24 couplings per cell, supercells of some thousands of spins): 18 s on 16 vCPUs (Intel Xeon).", "Together these used 47 vCPU-minutes."]}}